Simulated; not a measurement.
{"formula": "TaCoIr", "space_group": "P6_3/mmc", "property": "orbital make-up of the electronic states", "method": {"name": "r²SCAN, with Löwdin's projections of the states", "program": "our DFT code", "known_error": "In our tests on 61 crystals, our DFT code and VASP agreed within 0.05 eV on a centre and 1 point on a share nine times in ten, but another choice of orbitals often changes a share by 10 to 60% of itself, and typically moves a centre by 0.1 eV, or by 0.3 for an early metal's d and 0.7 for a metal's p."}, "notes": ["Our DFT code projects the states on free atoms' orbitals, made orthogonal by Löwdin's method, and our own script averages over energy, so counts and shares are approximate.", "A shell's centre is the mean energy of the middle 80% of its filled states, over all its element's atoms, and its marks are the means around their 10% and 90% points. Its count includes its share of the bonds, so a formally empty shell has one too.", "Energies are from the Fermi level, and states are counted down to −12 eV, or −17 for Ta 5d. A shell may have gaps between its marks, so its centre is a mean and needn't be a level. Weight in a distant band can pull a mark far out, and the centre too.", "Densities of states are of both spins, and are converged to about 5%, except beside narrow peaks and in dips. Those at the Fermi level are averaged over about 0.1 eV, so beside a steep edge they take in its tail.", "The rest of the states lies in shells that aren't named, such as most elements' outer s, or in no orbital, as between the atoms. Most metals' empty p shells aren't projected on, so their neighbours' counts and shares take in part of that weight.", "These states are calculated without spin–orbit coupling, which would split Ir 5d and Ta 5d.", "The remaining notes are on the crystal's structure and ground state.", "r²SCAN puts the magnetic metals Cr, Fe and Co too low in energy beside many of their compounds, so one that has been made can seem unstable, most of all where that element is among its competing phases.", "r²SCAN can give a metal moments that are too large, or that the real one lacks, and can choose the wrong order."], "values": {"filled_shells": {"Ta 5d": {"electrons_per_atom": 4.0, "centre_eV": -3.67, "lower_mark_eV": -6.2, "upper_mark_eV": -1.2}, "Co 3d": {"electrons_per_atom": 7.8, "centre_eV": -2.47, "lower_mark_eV": -4.7, "upper_mark_eV": -1.2}, "Ir 5d": {"electrons_per_atom": 7.9, "centre_eV": -3.98, "lower_mark_eV": -6.1, "upper_mark_eV": -1.5}}, "states_at_the_fermi_level_per_eV_per_atom": 0.58, "mean_states_per_eV_per_atom_in_ranges_from_the_fermi_level": {"−1.5 to 0 eV": 0.7, "−0.3 to 0 eV": 0.3, "0 to 0.3 eV": 0.95, "0 to 1.5 eV": 0.78}, "shares_at_the_fermi_level_percent": {"Co 3d": 43, "Ir 5d": 29, "Ta 5d": 18, "the rest": 10}, "states_at_the_fermi_level_per_eV_per_atom_of_its_element": {"Ta 5d": 0.32, "Co 3d": 0.75, "Ir 5d": 0.5}}, "structure": {"cell": {"a": 4.244, "c": 5.344}, "sites": [["Ta", "2c", "1/3", "2/3", 0.25], ["Co", "2d", "1/3", "2/3", 0.75], ["Ir", "2a", 0, 0, 0]], "relaxed_in": "r²SCAN", "starting_structure": "a calculated one from the Open Quantum Materials Database"}, "ground_state": {"method": "r²SCAN", "program": "our DFT code", "energy_above_hull_meV_per_atom": 1, "magnetic_order": "antiferromagnetic"}, "notes_on_the_results": {"notes": ["Within 1.5 eV of the Fermi level the density of states, per eV and atom and averaged over about 0.1 eV, is highest (1.61) at −1.20 eV. Within 1.5 eV of the Fermi level it is lowest (0.21) at −0.30 eV."]}, "run_times": {"this_property": ["Our DFT code, r²SCAN single point with density of states (6 atoms, 700 k-points, 3,888-point k-mesh for the density of states, spin-polarised): 36 s on 16 vCPUs (AMD EPYC)."]}}